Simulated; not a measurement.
{"formula": "NbFe4Pt", "space_group": "F-43m", "property": "electric field gradients and quadrupole couplings", "method": {"name": "r²SCAN", "program": "dft", "known_error": "In our tests on 74 crystals, none a known magnet or with a U, 83 quadrupole couplings lay typically 10% from the measured ones, but small ones can be far off, and in four salts with nearly degenerate d orbitals Fe's Mössbauer splittings were mostly 1.6 to 3 times too large."}, "notes": ["The gradients are for atoms at rest. Vzz is the tensor's principal value of largest size.", "Spin–orbit coupling is left out, which can move the gradients at and beside Pt. In our tests it moved some heavy elements' by next to nothing, and Bi's in Bi₂Se₃ by over half.", "The gradients are those of the magnetic state, whose order, uneven filling of the orbitals or slight distortion can give a site a gradient or an asymmetry that the structure's symmetry forbids. Where it makes a site's atoms differ, the largest is given.", "The remaining notes are on the crystal's structure and ground state.", "r²SCAN puts the magnetic metals Cr, Fe and Co too low in energy beside many of their compounds, so one that has been made can seem unstable, most of all where that element is among its competing phases.", "r²SCAN can give a metal moments that are too large, or that the real one lacks, and can choose the wrong order."], "values": {"sites": {"Nb": {"Vzz_1e21_V_per_m2": 0.0}, "Fe": {"Vzz_1e21_V_per_m2": -5.63, "asymmetry": 0.0, "Vzz_axis": "along ⟨111⟩"}, "Pt": {"Vzz_1e21_V_per_m2": 0.0}}}, "structure": {"cell": {"a": 6.804}, "sites": [["Nb", "4a", 0, 0, 0], ["Fe", "16e", 0.6258, 0.6258, 0.6258], ["Pt", "4c", 0.25, 0.25, 0.25]], "relaxed_in": "r²SCAN", "starting_structure": "a calculated one from the Open Quantum Materials Database"}, "ground_state": {"method": "r²SCAN", "program": "dft", "energy_above_hull_meV_per_atom": 48, "magnetic_order": "ferrimagnetic"}, "notes_on_the_results": {"notes": ["Among the atoms of Fe, Vzz lies along 4 different directions.", "By Löwdin's projections, Fe's d orbitals hold 6.76 electrons, and dxy + dx²−y² − (dxz + dyz)/2 − dz² is −0.09, with z along the axis of Vzz. These counts move charge from anions to cations, so they compare only between sites with like neighbours, and to about 0.03 electron. A positive imbalance makes Vzz more positive, but uneven p orbitals, which aren't counted, often outweigh it."]}, "run_times": {"this_property": ["r²SCAN single point with electric field gradients (6 atoms, 17×17×17 k-mesh, spin-polarised): 37 s on 16 vCPUs (AMD EPYC).", "r²SCAN single point with electric field gradients (6 atoms, 13×13×13 k-mesh, spin-polarised): 61 s on 4 vCPUs (AMD EPYC).", "r²SCAN single point (6 atoms, 10×10×10 k-mesh, spin-polarised): 37 s on 4 vCPUs (AMD EPYC).", "Together these used 16 vCPU-minutes."]}}